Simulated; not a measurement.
{"formula": "Bi2Nb3Se6", "space_group": "P6_3/mcm", "property": "band gap", "method": {"name": "HSE06, without phonons or spin–orbit coupling, but for the values that name the coupling", "program": "dft", "known_error": "In our tests HSE06 closed several narrow gaps, of up to 0.3 eV, and an optical one of 0.75 eV. A zero can also be false where the real crystal has a lower symmetry."}, "notes": ["The calculation keeps the crystal's symmetry, so it could miss a gap that needs orbitals or charges to order, or atoms to pair."], "structure": {"cell": {"a": 5.947, "c": 18.15}, "sites": [["Bi", "4d", "1/3", "2/3", 0], ["Nb", "6g", 0.3235, 0, 0.25], ["Se", "4e", 0, 0, 0.1549], ["Se", "8h", "1/3", "2/3", 0.1602]], "relaxed_in": "r²SCAN+rVV10", "starting_structure": "a guess, made by putting other elements into another crystal's structure, and relaxing or resizing it with learned potentials"}, "values": {"band_gap_eV": 0.0, "band_gap_with_spin_orbit_eV": 0.0}, "ground_state": {"method": "r²SCAN+rVV10", "program": "dft", "energy_above_hull_meV_per_atom": 10, "band_gap_eV": 0.0, "band_gap_with_spin_orbit_eV": 0.0, "magnetic_order": "none"}, "notes_on_the_results": {"notes": ["When HSE06 is made self-consistent with spin–orbit coupling, there is still no gap."]}, "run_times": {"this_property": ["HSE06 single point with band energies (22 atoms, 50 k-points, bands at 9 k-points): 2.9 min on 32 vCPUs (Intel Xeon).", "HSE06 single point (22 atoms, 50 k-points): 88 s on 32 vCPUs (Intel Xeon).", "r²SCAN+SOC single point with band energies (22 atoms, 72 k-points, with a search for the band edges over many further k-points): 21 s on 16 vCPUs (AMD EPYC).", "HSE06+SOC single point with band energies (22 atoms, 50 k-points, bands at 2 k-points): 92 min on 8 vCPUs (Intel Xeon).", "r²SCAN single point (22 atoms, 32 k-points): 21 s on 4 vCPUs (Intel Xeon).", "r²SCAN single point (22 atoms, 243 k-points): 32 s on 16 vCPUs (Intel Xeon).", "r²SCAN single point with band energies (22 atoms, 147 k-points, bands at 63 k-points): 16 s on 16 vCPUs (AMD EPYC).", "Together these used 15 vCPU-hours."]}}